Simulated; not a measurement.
{"step": "COOH* → CO2* + H*", "face": "NiSi₂(111)", "about": "Part of a network of reactions for the thermal atomic layer deposition of NiSi2 on itself. The slab was cut from the crystal at rev-vdW-DF2's lattice (a = 5.437 Å), and is 10.9 Å thick, with its lowest 50% of atoms held and Si outermost. In rev-vdW-DF2 it had the lowest surface energy of 18 endings of 9 low-index faces that aren't polar, each in its smallest cell, at chemical potentials midway between those of the film's equilibria with its two neighbouring solids. In rev-vdW-DF2's tests of this slab with Cl, CO and an adatom, a finer k-mesh than the energies' moved an energy of adsorption by up to 0.02 eV (2.5%), a wider cell (where the site was the same) by 0.009 eV (1.1%), and more held layers by 0.01 eV (1.2%), where the percentages are of those energies' mean size.", "method": "Plane-wave PAW DFT in our DFT code. rev-vdW-DF2 made the structures and vibrations, from starts that learned potentials proposed, and r²SCAN+rVV10, optB88-vdW and RPBE are single points on those structures. optB88-vdW is close kin to rev-vdW-DF2, so their agreement shows little, and RPBE has no dispersion, so it binds large fragments too weakly. A star marks what is adsorbed. Each fragment is alone in its cell on a clean face, where a film that grows is crowded and rough. Energies are electronic, with no zero-point energy unless they say so. The slab is Ni36Si72, with its lowest 54 atoms held, in a cell of 1.15 nm² by 27.5 Å, with a dipole correction. Its k-mesh is 2×2 shifted for structures and 3×3 shifted for energies, which are extrapolated from a Gaussian smearing of 0.2 eV. Each energy had a search for lower electronic states. rev-vdW-DF2's also tested for a magnet, and the other methods have spin only where it found one. Wavenumbers are with the slab held still, so by the reduced mass the stretch of a bond to one of its atoms is too low, by up to about half where that atom is much the lighter. Reactants and products are each at their lowest found, and apart, from runs that aren't among those timed here. Atoms count as bonded within 1.22 times the sum of their covalent radii plus 0.1 Å, and hollows of different stacking aren't told apart.", "search": "The learned potential PET-MAD began 18 scans and 40 guesses with the bonds half made, and refined the lowest, which it also tried at 24 other places. Another learned potential climbed from 32 copies of the lowest tops. DFT tried 3 of the lowest paths, and a lower one may exist. Moves between sites and conformers are taken to be faster than the step. One calculator jumped between all these structures, which is the likely cause of any warning on its trajectory's energy.", "known_errors": ["Against 15 barriers of small molecules on Ru, Rh, Ir and NiAl, derived from measurements (three are those of functionals that match molecular beams, one of them RPBE), the mean absolute error was 0.41 eV (46% of the mean size) in rev-vdW-DF2, 0.50 (55%) in r²SCAN+rVV10, 0.35 (39%) in optB88-vdW and 0.16 (18%) in RPBE. On average rev-vdW-DF2 put the 7 from the gas 0.56 eV (77%) too low, the 5 splittings on the surface 0.29 eV (31%) too low and the 3 recombinations 0.28 eV (22%) too high. In rev-vdW-DF2, 29 differences between them of over 0.2 eV (0.87 on average) were 58% off, and 86% had the right sign. So rev-vdW-DF2 missed our pass mark (0.2 eV and 25%, with differences under 50% off and 85% right in sign). RPBE met it. Trends between faces are barely tested. No measured case had a halogen, a precursor or a large ligand, or was on Mo or a silicide.", "A random 162 steps were searched again on PET-MAD alone, about three times as hard and from another seed. In rev-vdW-DF2 its top was over 0.1 eV lower (about 14% of a typical barrier) in 24, and that much higher in 11. Only 10 of the lower ones were converged saddles that lead to the products, and those were at most 0.5 eV lower.", "As a test of the program alone, VASP made r²SCAN+rVV10 single points on the same structures for 1099 steps of smaller fragments without spin. Its barriers differed from our DFT code's by a mean 0.004 eV (0.6% of their mean size), and by at most 0.03."], "outcome": "The top is a saddle that was converged on DFT's forces, with a negative curvature along its mode. DFT relaxations from its two sides gave the structures before and after it. Those could stop at 0.05 eV/Å, so either may be a shelf and no true minimum.", "top_above_the_reactants_eV": {"rev-vdW-DF2": 0.79, "r²SCAN+rVV10": 0.81, "optB88-vdW": 0.87, "RPBE": 1.05, "range": "0.26 eV, 30% of their mean size (0.08 eV without RPBE)"}, "reaction_energy_eV": {"rev-vdW-DF2": -0.27, "r²SCAN+rVV10": -0.35, "optB88-vdW": -0.3, "RPBE": 0.07, "range": "0.42 eV, 170% of their mean size (0.08 eV without RPBE)", "signs": "differ, but only by RPBE's"}, "rates": {"about": "By transition-state theory, at kT/h over the highest in free energy of the top and the two sides, with no tunnelling, diffusion or count of equivalent paths. Where two fragments meet, a constant is per site, and is to be multiplied by both coverages. The adsorbate's atoms vibrate harmonically on a rigid slab, with imaginary modes and those under 50 cm⁻¹ raised to that, which understates the entropy of what is loosely bound.", "°C": [200, 300, 400], "forward": {"rev-vdW-DF2_zero_point_change_to_the_top_eV": -0.15, "rev-vdW-DF2_prefactor_over_the_top_at_300_°C_per_s": "2.6e+11", "log10_rate_constant_per_s": {"rev-vdW-DF2": [4.6, 5.8, 6.6], "r²SCAN+rVV10": [4.4, 5.7, 6.5], "optB88-vdW": [3.8, 5.2, 6.1], "RPBE": [1.9, 3.6, 4.7], "range": [2.7, 2.2, 1.9], "range_without_RPBE": [0.8, 0.6, 0.5]}}, "backward": {"rev-vdW-DF2_zero_point_change_to_the_top_eV": -0.02, "rev-vdW-DF2_prefactor_over_the_top_at_300_°C_per_s": "1.8e+13", "log10_rate_constant_per_s": {"rev-vdW-DF2": [2.1, 4.1, 5.5], "r²SCAN+rVV10": [1.2, 3.3, 4.8], "optB88-vdW": [1.1, 3.3, 4.8], "RPBE": [3.1, 4.9, 6.2], "range": [2.0, 1.6, 1.4], "range_without_RPBE": [1.0, 0.8, 0.7]}}}, "in_rev-vdW-DF2": {"apart": {"COOH*": "C to 1 Si", "H*": "H to 1 Si", "CO2*": "O to 1 Si (×2); C to 1 Ni and 1 Si"}, "along_the_path": {"before": {"eV_against_the_top_on_the_structures_mesh": -0.33, "parting_O3–H4_Å": 0.98, "bonded": "O to 1 Si; C to 1 Ni and 1 Si"}, "top": {"eV_against_the_top_on_the_structures_mesh": 0.0, "parting_O3–H4_Å": 1.25, "bonded": "O to 1 Si; C to 1 Ni and 1 Si; H to 1 Si"}, "after": {"eV_against_the_top_on_the_structures_mesh": -0.83, "parting_O3–H4_Å": 2.61, "bonded": "O to 1 Si; C to 1 Ni and 1 Si; H to 1 Si"}}, "at_the_top": {"bonds_to_the_slab_Å": {"O1–Si(s)": [1.77], "C2–Ni(s)": [1.99], "C2–Si(s)": [2.31], "H4–Si(s)": [1.77]}, "own_bonds_Å": {"O1–C2": 1.33, "C2–O3": 1.26, "O3–H4": 1.25}, "bader_charge_e": -0.92, "bader_charges_e": {"O1": -1.29, "C2": 1.21, "O3": -1.05, "H4": 0.21}, "work_function_eV": {"clean": 4.74, "with_it": 5.06}, "d_band_centre_of_the_bonded_atoms_when_clean_eV": -2.67, "largest_move_of_a_slab_atom_Å": 0.19, "wavenumbers_cm-1": "1297i 112 163 227 356 450 513 762 865 1115 1345 1512", "structure_Å": "O1 0.00 0.00 1.65; C2 1.26 0.32 1.38; O3 2.10 0.26 2.32; H4 3.17 0.05 1.71; Si(s) -0.44 -0.38 -0.02; Ni(s) 1.60 0.69 -0.54; Si(s) 3.71 -0.39 0.08"}}, "run_times": ["a search for a fragment's poses with the learned potential PET-MAD (112 atoms): 933 s on 16 vCPUs (AMD EPYC).", "a search for a step's saddles with the learned potential PET-MAD (112 atoms): 2,809 s on 16 vCPUs (AMD EPYC).", "rev-vdW-DF2 search for a saddle and its ends in our DFT code, with the learned potential PET-MAD choosing the steps, 2 runs (112 atoms): 325 to 476 s each on 16 vCPUs (AMD EPYC).", "rev-vdW-DF2 relaxation of a slab in our DFT code (108 atoms): 33 s on 16 vCPUs (AMD EPYC).", "rev-vdW-DF2 single point on a slab in our DFT code, with a search for lower electronic states, 3 runs (108 to 112 atoms): 26 to 420 s each on 16 vCPUs (AMD EPYC).", "r²SCAN+rVV10 single point on a slab in our DFT code, with a search for lower electronic states, 2 runs (108 to 112 atoms): 128 to 194 s each on 16 vCPUs (AMD EPYC).", "optB88-vdW single point on a slab in our DFT code, with a search for lower electronic states, 2 runs (108 to 112 atoms): 47 to 95 s each on 16 vCPUs (AMD EPYC).", "RPBE single point on a slab in our DFT code, with a search for lower electronic states, 2 runs (108 to 112 atoms): 45 to 58 s each on 16 vCPUs (AMD EPYC).", "searches for saddles and their ends with a learned potential, and not DFT (112 atoms): 20 s on one shared H100.", "rev-vdW-DF2 force constants of an adsorbate by finite differences in our DFT code (112 atoms): 425 s on 16 vCPUs (AMD EPYC)."]}